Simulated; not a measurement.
{"formula": "CuAgGa4", "space_group": "P4/mmm", "property": "Bader charges", "method": {"name": "r²SCAN, with Bader's analysis of the density", "program": "our DFT code", "known_error": "In our tests on over 100 crystals, our DFT code's and VASP's mean charges of an element differed by 0.01 e in the median, and by about 0.3 e at most, in perchlorates, where our DFT code's match a calculation with all the electrons."}, "notes": ["A Bader charge is not an oxidation state: in a salt it's usually smaller, and in an alloy it also counts how the atoms share the space.", "Our own script averages the atoms' charges, and gives any maximum of the density on a bond between two like atoms of a non-metal or metalloid to those atoms.", "Electrons between the atoms, as in an electride, count as an atom's unless the density has a maximum there."], "values": {"mean_charges_e": {"Cu": -0.49, "Ag": -0.51, "Ga": 0.25}, "mean_basin_volumes_Å3": {"Cu": 14.7, "Ag": 21.0, "Ga": 17.3}}, "structure": {"cell": {"a": 4.081, "c": 6.299}, "sites": [["Cu", "1a", 0, 0, 0], ["Ag", "1d", 0.5, 0.5, 0.5], ["Ga", "4i", 0, 0.5, 0.2246]], "relaxed_in": "r²SCAN", "starting_structure": "a calculated one from the Alexandria database"}, "ground_state": {"method": "r²SCAN", "program": "our DFT code", "energy_above_hull_meV_per_atom": 35, "magnetic_order": "none"}, "run_times": {"this_property": ["Our DFT code, r²SCAN single point with Bader charges (6 atoms, 810 k-points): 15 s on 4 vCPUs (AMD EPYC)."]}}